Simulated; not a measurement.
{"material": "Hf0.5Zr0.5O2 with Sc on 6.25% of the cation sites and compensating vacancies on 1.56% of the O sites, as a (001) film at +1% biaxial strain", "series": ["Hf0.5Zr0.5O2 with 2 X on cation sites and 1 anion vacancy, in a cell of 32 formula units, as a (001) film at +1% strain: the element X changes", "Hf0.5Zr0.5O2 with 2 Sc on cation sites and 1 anion vacancy, in a cell of 32 formula units, as a (001) film: the strain changes", "Fluorite oxides with 2 Sc on cation sites and 1 anion vacancy, in a cell of 32 formula units, as a (001) film at +1% strain: the host changes"], "method": "Plane-wave PAW DFT in our DFT code, with static nuclei, in a neutral periodic cell of 32 formula units, Hf15Zr15Sc2O63. Structures were searched with the learned potential PET-MAD, which also proposed the steps, and relaxed on r²SCAN+rVV10's forces at the k-point (¼, ¼, ¼). Values in r²SCAN, PBEsol and LDA are each relaxed again in that functional, on its own lattice, and HSE06's are single points on the r²SCAN+rVV10 structures. Energies, gaps and charges are taken on four k-points that include Γ, after a search for lower electronic states, which also tries spin in the main method, and in the others if the gap is narrow. A gap is between the last filled and the first empty level there, a defect's included. The smooth cutoff is centred at 570 eV, or 510 eV in HSE06. The film is a bulk cell with no surfaces, whose plane is held at this strain from the same composition's stress-free polar phase (positive is tensile). It can stretch and shear out of that plane. The polar phase's long axis is a, its polar and spacer layers alternate along b, and its polar axis is c. Space groups are those of the pure oxides. The starting state was tested for a plateau by relaxing its atoms further, towards 0.001 eV/Å, and then its cell if they moved, and any fall of over 0.5 meV per formula unit was kept. The reversed states and any minimum on a route weren't tested so. The cations are in one fixed quasi-random arrangement. Coordinations are Hoppe's effective ones, with their weighted bond lengths. The dopants' and vacancies' sites aren't searched again in the reversed state, so it can differ in energy. Uniform reversal is a climbing elastic band on which the rows of anions along c are held in step, as is the ions' net shift along a and b. The atoms are otherwise free. A barrier is its top over the starting state. That top wasn't tested for a second unstable direction, so a lower way may lie beside it. The polarisation is half the charge that a reversal moves along c, by Berry phases. Those phases, and the images' and the reversed state's energies, are at (¼, ¼, ¼). The steepest slope is the field along c at which the band's own path would run downhill throughout. Nothing is relaxed in a field, so it only estimates the intrinsic coercive field. Real films switch by nuclei and moving walls, at lower fields. The free path holds no atoms, and its barrier depends on the cell's size. It was searched with PET-MAD, on which its way between the saddles rests. The other methods have only the saddle that is highest in the main one.", "known_errors": ["The checks against measurements give mean differences, for r²SCAN+rVV10 unless another method is named. Our marks were set beforehand. A value's is in brackets, and changes between compositions or stresses have to be within 50% of their size, with 80% going the right way.", "The polarisation by the tetragonal route, against spontaneous ones inferred from Y-doped HfO2 films: 12% off on 3 values (mark 20%). This met our marks.", "That polarisation, against √3 times the remanent one of (111) HfO2 films with Ce, Y or Zr: 2.1 times as large on 5 values (mark 20%); the changes are 46% off; 2 of 2 go the right way. This missed our marks. A remanent value counts only the part of a film that is polar and switches.", "The steepest slope of a uniform reversal's energy against its polarisation, on the route where it's least, against the coercive fields along c of (111) HfO2 films with Ce, Y or Zr: 7.7 times as large on 5 values (mark 50%). This missed our marks. Films switch by nuclei and moving walls.", "Barriers have no measured values. Other dopants weren't checked, nor the effects of vacancies or strain.", "VASP's r²SCAN+rVV10 differs by 4% on 22 barriers (of 74 meV per formula unit on average).", "In undoped crystals, on 24 barriers (of 106 meV per formula unit on average), the differences from the RPA are 5% for r²SCAN+rVV10, 7% for r²SCAN, 5% for PBEsol, 9% for LDA and 12% for HSE06.", "The free path is searched twice, the second time harder, and the lower sound one is kept. ", "Our DFT code warns that the Berry phases' mesh is coarse, but 2×2×4 k-points changed 15 polarisations by 0.3% at most.", "Another quasi-random arrangement of the dopants changed 48 uniform barriers by 11% on average, and 37 meV per formula unit at most."], "doubts": ["Some of these results are doubtful; see the notes after them."], "starting_state": {"r²SCAN+rVV10": {"a_b_c_A": [5.293, 5.09, 5.044], "angles_deg": [89.8, 89.8, 90.0], "volume_per_cation_site_A3": 33.97, "by_element": {"Sc": {"coordination": 6.1, "bond_A": 2.144, "bader_charge_e": 2.12}, "Hf": {"coordination": 6.7, "bond_A": 2.136, "bader_charge_e": 2.73}, "Zr": {"coordination": 6.6, "bond_A": 2.148, "bader_charge_e": 2.69}, "O": {"coordination": 3.4, "bond_A": 2.142, "bader_charge_e": -1.36}}, "mean_anion_shifts_from_fluorite_A": {"tetragonal_along_a": 0.351, "polar_along_c": 0.263, "antipolar_along_c": 0.263}, "mean_stress_in_the_plane_GPa": 4.4}, "gap_eV": {"r²SCAN+rVV10": 3.86, "HSE06": 5.01}}, "uniform_reversal": {"by the tetragonal structure": {"motion": "The threefold oxygens go back through their fluorite sites, and the same layers end polar.", "barrier_meV_per_formula_unit": {"r²SCAN+rVV10": 49.7, "LDA": 48.3, "HSE06": 48.6}, "polarisation_uC_per_cm2": {"r²SCAN+rVV10": 46.9, "r²SCAN": 44.9, "PBEsol": 47.6, "LDA": 50.0}, "steepest_slope_as_a_field_there_and_back_MV_per_cm": {"r²SCAN+rVV10": [11.0, 10.6], "LDA": [11.3, 10.8]}, "reversed_state's_energy_meV_per_formula_unit": {"r²SCAN+rVV10": 6.4, "r²SCAN": 6.6, "PBEsol": 5.9, "LDA": 5.7}, "no_field": "In r²SCAN and PBEsol the band takes another way, or is too irregular for one.", "r²SCAN+rVV10": {"band": "It began as a straight one by the undistorted tetragonal structure, since a band by way of the relaxed tetragonal minimum was higher.", "anions'_mean_travel_against_the_cations_A": 0.526, "effective_charge_of_an_anion_over_that_travel_e": -1.92, "images": {"charge_switched_uC_per_cm2": [0.0, 5.9, 13.6, 25.7, 46.0, 46.1, 44.4, 52.4, 60.1, 70.8, 79.7, 87.1, 93.8], "energy_meV_per_formula_unit": [0.0, 6.2, 23.5, 43.7, 47.6, 47.7, 47.5, 48.2, 49.6, 44.8, 29.5, 13.4, 6.4], "largest_force_left_eV_per_A": 0.05}}, "top": {"r²SCAN+rVV10": {"a_b_c_A": [5.293, 5.09, 5.05], "angles_deg": [90.6, 91.6, 90.0], "volume_per_cation_site_A3": 34.0, "by_element": {"Sc": {"coordination": 5.8, "bond_A": 2.132, "bader_charge_e": 2.12}, "Hf": {"coordination": 6.2, "bond_A": 2.127, "bader_charge_e": 2.73}, "Zr": {"coordination": 6.1, "bond_A": 2.135, "bader_charge_e": 2.69}, "O": {"coordination": 3.1, "bond_A": 2.131, "bader_charge_e": -1.36}}, "mean_anion_shifts_from_fluorite_A": {"tetragonal_along_a": 0.304, "polar_along_c": -0.07, "antipolar_along_c": -0.069}, "mean_stress_in_the_plane_GPa": 4.2}, "gap_eV": {"r²SCAN+rVV10": 4.34, "HSE06": 5.48}}}, "with the layers changing roles": {"motion": "The spacer layers turn polar as the polar ones turn into spacers. Halfway is the Pbcn structure, or the tetragonal one where the antipolar shift vanishes.", "barrier_meV_per_formula_unit": {"r²SCAN+rVV10": 36.7, "r²SCAN": 28.6, "PBEsol": 32.4, "LDA": 39.7, "HSE06": 25.3}, "HSE06_along_the_band": {"about": "The r²SCAN+rVV10 top is image 6, where the start is 0. HSE06 was run on each inner image whose r²SCAN+rVV10 energy over the start is positive and exceeds 80% of HSE06's at that top, and its highest counts as its top. Its own path wasn't relaxed.", "energy_by_image_meV_per_formula_unit": {"3": 15.0, "4": 21.5, "5": 25.1, "6": 25.3, "7": 22.3, "8": 16.5, "9": 9.1, "18": 4.8, "19": 13.4, "20": 14.2, "21": 13.9, "22": 14.5, "23": 16.3, "24": 17.8, "25": 17.0}}, "polarisation_uC_per_cm2": {"r²SCAN+rVV10": 46.6, "r²SCAN": 44.5, "PBEsol": 47.2, "LDA": 49.9}, "steepest_slope_as_a_field_there_and_back_MV_per_cm": {"r²SCAN+rVV10": [23.7, 29.5]}, "reversed_state's_energy_meV_per_formula_unit": {"r²SCAN+rVV10": 9.4, "r²SCAN": 8.7, "PBEsol": 10.2, "LDA": 11.6}, "no_field": "In r²SCAN, PBEsol and LDA the band takes another way, or is too irregular for one.", "antipolar_shift_near_halfway_A": {"r²SCAN+rVV10": 0.23, "r²SCAN": 0.23, "PBEsol": 0.23, "LDA": 0.23}, "r²SCAN+rVV10": {"note": "A structure on the way lies below both polar states, so they're only metastable against it.", "anions'_mean_travel_against_the_cations_A": 0.522, "effective_charge_of_an_anion_over_that_travel_e": -1.92, "images": {"charge_switched_uC_per_cm2": [0.0, 3.2, 7.0, 10.6, 14.3, 18.2, 22.5, 26.7, 30.9, 35.4, 40.0, 43.5, 46.0, 47.8, 48.3, 50.8, 55.7, 59.3, 63.0, 68.8, 71.1, 74.3, 77.5, 79.5, 82.0, 84.7, 87.7, 90.6, 93.1], "energy_meV_per_formula_unit": [0.0, 3.2, 11.4, 21.3, 29.7, 35.0, 36.7, 35.5, 31.4, 25.9, 18.0, 7.2, -4.2, -14.8, -22.7, -21.4, 3.1, 15.8, 25.2, 30.0, 29.1, 26.4, 24.8, 26.1, 26.3, 23.8, 18.1, 12.1, 9.4], "largest_force_left_eV_per_A": 0.07}}, "top": {"r²SCAN+rVV10": {"a_b_c_A": [5.293, 5.09, 5.089], "angles_deg": [89.9, 93.3, 90.0], "volume_per_cation_site_A3": 34.23, "by_element": {"Sc": {"coordination": 5.9, "bond_A": 2.129, "bader_charge_e": 2.12}, "Hf": {"coordination": 6.5, "bond_A": 2.12, "bader_charge_e": 2.73}, "Zr": {"coordination": 6.2, "bond_A": 2.128, "bader_charge_e": 2.69}, "O": {"coordination": 3.3, "bond_A": 2.126, "bader_charge_e": -1.36}}, "mean_anion_shifts_from_fluorite_A": {"tetragonal_along_a": 0.347, "polar_along_c": 0.137, "antipolar_along_c": 0.205}, "mean_stress_in_the_plane_GPa": 1.3}, "gap_eV": {"r²SCAN+rVV10": 3.95, "HSE06": 5.07}}}, "across the cation planes": {"motion": "The threefold oxygens go on through a plane of cations, by the Pbcm structure. That moves charge the opposite way to the other two routes.", "barrier_meV_per_formula_unit": {"r²SCAN+rVV10": 152.5, "r²SCAN": 165.8, "PBEsol": 153.0, "LDA": 147.5, "HSE06": 183.7}, "polarisation_uC_per_cm2": {"r²SCAN+rVV10": 67.8, "r²SCAN": 69.2, "PBEsol": 67.4, "LDA": 66.8}, "steepest_slope_as_a_field_there_and_back_MV_per_cm": {"r²SCAN+rVV10": [16.8, 16.3], "r²SCAN": [17.5, 17.2], "PBEsol": [16.9, 16.6], "LDA": [17.2, 16.9]}, "reversed_state's_energy_meV_per_formula_unit": {"r²SCAN+rVV10": 2.7, "r²SCAN": 2.7, "PBEsol": 2.4, "LDA": 2.2}, "r²SCAN+rVV10": {"anions'_mean_travel_against_the_cations_A": 0.713, "effective_charge_of_an_anion_over_that_travel_e": -2.05, "images": {"charge_switched_uC_per_cm2": [0.0, 8.1, 19.1, 33.0, 49.9, 68.4, 86.6, 103.1, 117.0, 127.6, 135.6], "energy_meV_per_formula_unit": [0.0, 9.1, 41.7, 90.0, 133.6, 152.5, 133.7, 88.9, 41.4, 11.3, 2.7], "largest_force_left_eV_per_A": 0.05}}, "top": {"r²SCAN+rVV10": {"a_b_c_A": [5.293, 5.09, 4.917], "angles_deg": [90.2, 90.0, 90.0], "volume_per_cation_site_A3": 33.12, "by_element": {"Sc": {"coordination": 5.4, "bond_A": 2.099, "bader_charge_e": 2.1}, "Hf": {"coordination": 6.2, "bond_A": 2.125, "bader_charge_e": 2.72}, "Zr": {"coordination": 6.2, "bond_A": 2.142, "bader_charge_e": 2.68}, "O": {"coordination": 3.1, "bond_A": 2.12, "bader_charge_e": -1.35}}, "mean_anion_shifts_from_fluorite_A": {"tetragonal_along_a": 0.352, "polar_along_c": 0.608, "antipolar_along_c": 0.608}, "mean_stress_in_the_plane_GPa": 4.7}, "gap_eV": {"r²SCAN+rVV10": 3.78, "HSE06": 4.88}}}}, "easiest_uniform_route": {"r²SCAN+rVV10": "with the layers changing roles", "LDA": "with the layers changing roles", "HSE06": "with the layers changing roles"}, "lowest_free_path_found": {"search": "PET-MAD relaxed 14 paths, towards 3 reversed states. The one that was kept, by its r²SCAN+rVV10 top, began as the route with the layers changing roles, taken as a moving front. It has 2 high summits in PET-MAD, of which r²SCAN+rVV10 refined 2.", "barrier_meV_per_formula_unit": {"r²SCAN+rVV10": 27.8, "r²SCAN": 16.7, "PBEsol": 19.2, "LDA": 30.7, "HSE06": 11.7}, "PET-MAD": {"deepest_well_on_the_way_under_both_polar_states_meV_per_formula_unit": 41}, "r²SCAN+rVV10": {"barrier_eV_per_cell": 0.89, "barrier_over_the_lowest_uniform_one": 0.76, "rows_of_oxygen_at_the_top": {"under a fifth of the way": 0, "on their way": 14, "over four fifths of the way": 2}}, "top": {"r²SCAN+rVV10": {"a_b_c_A": [5.293, 5.09, 5.112], "angles_deg": [89.9, 95.4, 90.0], "volume_per_cation_site_A3": 34.28, "by_element": {"Sc": {"coordination": 5.9, "bond_A": 2.13, "bader_charge_e": 2.12}, "Hf": {"coordination": 6.3, "bond_A": 2.11, "bader_charge_e": 2.72}, "Zr": {"coordination": 6.5, "bond_A": 2.132, "bader_charge_e": 2.69}, "O": {"coordination": 3.3, "bond_A": 2.124, "bader_charge_e": -1.35}}, "mean_anion_shifts_from_fluorite_A": {"tetragonal_along_a": 0.373, "polar_along_c": -0.117, "antipolar_along_c": 0.244}, "mean_stress_in_the_plane_GPa": -0.4}, "gap_eV": {"r²SCAN+rVV10": 3.96, "HSE06": 5.1}}}, "changes": {"from": "Hf0.5Zr0.5O2 with Sc on 6.25% of the cation sites and compensating vacancies on 1.56% of the O sites, as a (001) film at 0% biaxial strain", "the barrier to uniform reversal by the tetragonal structure, in meV per formula unit": {"r²SCAN+rVV10": 0.8, "LDA": 3.9, "HSE06": 1.3, "methods_agree_on_the_sign": "too close to tell among these, but there is no value in r²SCAN and PBEsol"}, "the barrier to uniform reversal with the layers changing roles, in meV per formula unit": "Not compared, as the two cases' bands pass by different structures halfway.", "the barrier to uniform reversal across the cation planes, in meV per formula unit": {"r²SCAN+rVV10": 0.8, "r²SCAN": 3.4, "PBEsol": 0.5, "LDA": -2.7, "HSE06": 4.1, "methods_agree_on_the_sign": "no"}, "the barrier on the lowest free path found, in meV per formula unit": {"r²SCAN+rVV10": -5.1, "r²SCAN": -15.8, "PBEsol": -10.7, "LDA": -1.9, "HSE06": -22.6, "methods_agree_on_the_sign": "too close to tell", "note": "The other case's record lists a doubt on this. The two paths lead to different reversed states, by different routes, which the methods can rank differently."}, "the polarisation that reverses by the tetragonal structure, in μC/cm²": {"r²SCAN+rVV10": -3.2, "r²SCAN": -3.5, "PBEsol": -3.1, "LDA": -2.6, "methods_agree_on_the_sign": "yes"}, "the polarisation that reverses across the cation planes, in μC/cm²": {"r²SCAN+rVV10": 0.9, "r²SCAN": 1.3, "PBEsol": 0.8, "LDA": 0.2, "methods_agree_on_the_sign": "too close to tell"}}, "r²SCAN+rVV10_structure_at_the_top_with_the_layers_changing_roles": {"cell_A": [[10.587, 0.0, 0.0], [0.0, 10.181, 0.0], [-0.577, 0.025, 10.162]], "fractional_positions": {"Sc": "0.0050 0.0081 0.0074; 0.2244 0.5175 0.2749", "Hf": "0.0278 0.0131 0.5032; 0.9841 0.2619 0.7714; 0.0199 0.5109 0.5030; 0.9843 0.7492 0.2544; 0.2769 0.2393 0.5031; 0.2724 0.7408 0.5020; 0.5044 0.2415 0.2672; 0.4846 0.2649 0.7726; 0.5060 0.5142 0.0046; 0.5181 0.5118 0.4981; 0.4835 0.7471 0.2576; 0.7367 0.9872 0.7746; 0.7579 0.2376 0.0022; 0.7804 0.2353 0.5066; 0.7572 0.7364 0.0032", "Zr": "0.9879 0.2465 0.2536; 0.0096 0.5112 0.0086; 0.9830 0.7576 0.7665; 0.2342 0.0044 0.2589; 0.2325 0.9844 0.7682; 0.2448 0.2304 0.9897; 0.2327 0.4988 0.7573; 0.2539 0.7363 0.0065; 0.5041 0.0132 0.0072; 0.5278 0.0098 0.5081; 0.4828 0.7534 0.7625; 0.7421 0.0019 0.2563; 0.7348 0.5015 0.2583; 0.7333 0.4972 0.7595; 0.7732 0.7403 0.5022", "O": "0.1406 0.1386 0.1291; 0.1207 0.1465 0.3797; 0.1831 0.1136 0.6215; 0.1064 0.1304 0.8748; 0.0916 0.3938 0.1650; 0.1762 0.4038 0.4309; 0.0696 0.4006 0.6680; 0.1466 0.3845 0.9084; 0.1304 0.6454 0.1301; 0.1138 0.6439 0.3785; 0.1605 0.6306 0.6239; 0.1054 0.6276 0.8782; 0.0669 0.9055 0.1757; 0.1816 0.9030 0.4207; 0.0716 0.8966 0.6657; 0.1436 0.8800 0.9138; 0.3887 0.1478 0.1275; 0.3738 0.1096 0.3778; 0.4348 0.1425 0.6217; 0.3549 0.1163 0.8750; 0.4158 0.3596 0.3951; 0.3227 0.3527 0.6693; 0.3950 0.3628 0.9264; 0.3855 0.6109 0.1278; 0.3657 0.6168 0.3774; 0.4094 0.6204 0.6252; 0.3558 0.6178 0.8777; 0.3205 0.8543 0.1676; 0.4318 0.8491 0.4224; 0.3252 0.8522 0.6652; 0.3969 0.8645 0.9142; 0.6408 0.1397 0.1321; 0.6263 0.1394 0.3837; 0.6849 0.1119 0.6255; 0.6044 0.1329 0.8802; 0.5580 0.4019 0.1689; 0.6716 0.3933 0.4179; 0.5697 0.3985 0.6644; 0.6459 0.3865 0.9130; 0.6358 0.6371 0.1269; 0.6132 0.6378 0.3747; 0.6587 0.6261 0.6217; 0.6066 0.6334 0.8776; 0.5640 0.9071 0.1721; 0.6801 0.8979 0.4156; 0.5748 0.8954 0.6714; 0.6463 0.8883 0.9228; 0.8869 0.1147 0.1284; 0.8724 0.1079 0.3796; 0.9342 0.1394 0.6214; 0.8539 0.1218 0.8740; 0.8198 0.3520 0.1647; 0.9247 0.3547 0.4119; 0.8221 0.3536 0.6682; 0.8990 0.3631 0.9201; 0.8863 0.6117 0.1269; 0.8644 0.6104 0.3757; 0.9112 0.6236 0.6265; 0.8548 0.6174 0.8773; 0.8158 0.8436 0.1706; 0.9318 0.8509 0.4203; 0.8235 0.8535 0.6679; 0.8925 0.8638 0.9148"}}, "notes_on_the_results": {"doubts": ["In r²SCAN the band by the tetragonal structure settled on another way than in r²SCAN+rVV10, so its top (49.0 meV per formula unit) isn't counted as this route's barrier.", "In PBEsol the band by the tetragonal structure settled on another way than in r²SCAN+rVV10, so its top (48.2 meV per formula unit) isn't counted as this route's barrier.", "In PET-MAD the free path passes through a structure 41 meV per formula unit below both polar states. The barrier that is given counts from the start, and the climb out of that structure is larger.", "On the free path HSE06 has only a point at the r²SCAN+rVV10 top, and is much lower there. Its own top may lie elsewhere on that path and be higher."]}, "run_times": ["tighter r²SCAN+rVV10 relaxations of the phases in our DFT code, 5 runs (95 atoms): 56 to 329 s each on 8 vCPUs (AMD EPYC, Intel Xeon).", "one route's r²SCAN+rVV10 relaxations and elastic bands in our DFT code, with starts and steps from PET-MAD, 4 runs (95 atoms): 951 to 3,192 s each on 8 vCPUs (AMD EPYC, Intel Xeon).", "a search for paths with PET-MAD, and its r²SCAN+rVV10 saddles in our DFT code, 2 runs (95 atoms): 1,422 to 1,781 s each on 16 vCPUs (AMD EPYC).", "r²SCAN+rVV10 single points in our DFT code, with a search for lower electronic states and Bader charges (95 atoms): 3,337 s on 8 vCPUs (Intel Xeon).", "the phases, bands and saddle relaxed again in r²SCAN, in our DFT code, with steps from PET-MAD (95 atoms): 5,844 s on 8 vCPUs (Intel Xeon).", "tighter r²SCAN relaxations of the phases in our DFT code (95 atoms): 254 s on 8 vCPUs (AMD EPYC).", "r²SCAN single points in our DFT code, with a search for lower electronic states (95 atoms): 1,043 s on 8 vCPUs (Intel Xeon).", "the phases, bands and saddle relaxed again in PBEsol, in our DFT code, with steps from PET-MAD (95 atoms): 2,822 s on 8 vCPUs (AMD EPYC).", "tighter PBEsol relaxations of the phases in our DFT code (95 atoms): 224 s on 8 vCPUs (AMD EPYC).", "PBEsol single points in our DFT code, with a search for lower electronic states (95 atoms): 122 s on 8 vCPUs (AMD EPYC).", "the phases, bands and saddle relaxed again in LDA, in our DFT code, with steps from PET-MAD (95 atoms): 2,916 s on 8 vCPUs (Intel Xeon).", "tighter LDA relaxations of the phases in our DFT code (95 atoms): 527 s on 8 vCPUs (Intel Xeon).", "LDA single points in our DFT code, with a search for lower electronic states (95 atoms): 234 s on 8 vCPUs (Intel Xeon).", "HSE06 single points in our DFT code, with a search for lower electronic states (95 atoms): 4,463 s on 16 vCPUs (Intel Xeon).", "r²SCAN+rVV10 single points in our DFT code, with a search for lower electronic states and Berry phases (95 atoms): 2,995 s on 16 vCPUs (Intel Xeon).", "r²SCAN single points in our DFT code, with a search for lower electronic states and Berry phases (95 atoms): 5,575 s on 8 vCPUs (AMD EPYC 9755).", "PBEsol single points in our DFT code, with a search for lower electronic states and Berry phases (95 atoms): 3,583 s on 8 vCPUs (Intel Xeon).", "LDA single points in our DFT code, with a search for lower electronic states and Berry phases (95 atoms): 528 s on 8 vCPUs (AMD EPYC).", "HSE06 single points in our DFT code, with a search for lower electronic states (95 atoms): 126 s on one H100."]}